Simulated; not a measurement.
{"formula": "MgPt5Bi", "space_group": "P4/mmm", "property": "plasma frequency and Fermi velocity", "method": {"name": "r²SCAN", "program": "The DFT code and BoltzTraP2 26.3.1", "known_error": "In our tests on 28 metals, its plasma frequencies missed the measured ones by 13% in the median and were mostly too high, most of all in the magnets Fe and FeSn, at 1.7 and 2.6 times the measured."}, "notes": ["BoltzTraP2 interpolated the bands from 2556 irreducible k-points. The sums over the Fermi surface are at 300 K, without spin–orbit coupling. The plasma frequency is Drude's, unscreened. All electrons are taken to have one mean free path λ, which isn't calculated. Correlations that make electrons heavier are left out."], "structure": {"cell": {"a": 3.946, "c": 7.908}, "sites": [["Mg", "1a", 0, 0, 0], ["Pt", "1c", 0.5, 0.5, 0], ["Pt", "4i", 0, 0.5, 0.2468], ["Bi", "1d", 0.5, 0.5, 0.5]], "relaxed_in": "r²SCAN", "starting_structure": "a calculated one from the Alexandria database"}, "values": {"plasma_frequency_eV": 4.38, "rms_fermi_velocity_1e5_m_per_s": 5.29, "resistivity_times_mean_free_path_1e-16_ohm_m2": 16.1, "lowest_plasma_frequency_eV": 4.35, "highest_plasma_frequency_eV": 4.43, "resistivity_times_mean_free_path_along_best_axis_1e-16_ohm_m2": 15.0, "resistivity_times_mean_free_path_along_worst_axis_1e-16_ohm_m2": 19.0}, "ground_state": {"method": "r²SCAN", "program": "dft", "energy_above_hull_meV_per_atom": 44, "magnetic_order": "none"}, "notes_on_the_results": {"notes": ["The plasma frequency is 4.35 eV in the ab plane and 4.43 along c, with a root mean square of 4.38. On their own k-mesh, these sums have 0.46 states per eV and atom at the Fermi level.", "The resistivity times λ is 15.0 × 10⁻¹⁶ Ω m² in the ab plane and 19.0 along c, with a harmonic mean of 16.1."]}, "run_times": {"this_property": ["r²SCAN single point with band energies, 2 runs (7 atoms, 384 k-points): 15 s (bands at 72 k-points) and 16 s (bands at 168 k-points) on 4 vCPUs (AMD EPYC).", "r²SCAN single point with band energies, 8 runs (7 atoms, 384 k-points): from 8 s (bands at 400 k-points) to 25 s (bands at 1,278 k-points) on 16 vCPUs (AMD EPYC), summing to 1.8 min.", "BoltzTraP2, band interpolation and Boltzmann transport, 5 runs (7 atoms, 5 bands): from 7 s (72 irreducible k-points) to 67 s (2,556 irreducible k-points) on 4 vCPUs (AMD EPYC), summing to 1.8 min.", "Together these used 38 vCPU-minutes."]}}